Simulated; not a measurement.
{"formula": "YbPd2Si2", "space_group": "I4/mmm", "property": "Bader charges", "method": {"name": "r²SCAN, with Bader's analysis of the density", "program": "our DFT code", "known_error": "In our tests on over 100 crystals, our DFT code's and VASP's mean charges of an element differed by 0.01 e in the median, and by about 0.3 e at most, in perchlorates, where our DFT code's match a calculation with all the electrons."}, "notes": ["A Bader charge is not an oxidation state: in a salt it's usually smaller, and in an alloy it also counts how the atoms share the space.", "Our own script averages the atoms' charges, and gives any maximum of the density on a bond between two like atoms of a non-metal or metalloid to those atoms.", "Electrons between the atoms, as in an electride, count as an atom's unless the density has a maximum there.", "The values leave out spin–orbit coupling.", "The remaining notes are on the crystal's structure and ground state.", "r²SCAN binds trivalent Yb too weakly, by about 0.6 eV for each Yb atom beyond its usual error, and divalent YbCl₂ by 0.4, in our tests against measurement. It also puts Yb's filled 4f levels too high, which narrows the gap of a compound of divalent Yb or closes it."], "caution": "The crystal's structure or ground state is in some doubt; see the notes after the results.", "values": {"mean_charges_e": {"Yb": 1.53, "Pd": -0.81, "Si": 0.05}, "mean_basin_volumes_Å3": {"Yb": 15.4, "Pd": 19.0, "Si": 15.7}}, "structure": {"cell": {"a": 4.141, "c": 9.893}, "sites": [["Yb", "2a", 0, 0, 0], ["Pd", "4d", 0, 0.5, 0.25], ["Si", "4e", 0, 0, 0.3822]], "relaxed_in": "r²SCAN", "starting_structure": "a calculated one from the Materials Project"}, "ground_state": {"method": "r²SCAN", "program": "our DFT code", "energy_above_hull_meV_per_atom": 0, "magnetic_order": "ferromagnetic", "kind_of_order_is_decided_in_this_method": false}, "notes_on_the_results": {"notes": ["The remaining notes are on the crystal's structure and ground state.", "The magnetic order is undecided, since the lowest states are too close to rank with confidence. DFT often gives a metal weak moments that the real one lacks, so this one's may not be real."]}, "run_times": {"this_property": ["Our DFT code, r²SCAN single point with Bader charges (5 atoms, 1,152 k-points, spin-polarised): 73 s on 4 vCPUs (AMD EPYC)."]}}